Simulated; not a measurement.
{"formula": "BaCu2HfS4", "space_group": "I222", "property": "orbital make-up of the electronic states", "method": {"name": "r²SCAN, with Löwdin's projections of the states", "program": "our DFT code", "known_error": "In our tests on 61 crystals, our DFT code and VASP agreed within 0.05 eV on a centre and 1 point on a share nine times in ten, but another choice of orbitals often changes a share by 10 to 60% of itself, and typically moves a centre by 0.1 eV, or by 0.3 for an early metal's d and 0.7 for a metal's p."}, "notes": ["Our DFT code projects the states on free atoms' orbitals, made orthogonal by Löwdin's method, and our own script averages over energy, so counts and shares are approximate.", "A shell's centre is the mean energy of the middle 80% of its filled states, over all its element's atoms, and its marks are the means around their 10% and 90% points. Its count includes its share of the bonds, so a formally empty shell has one too.", "Energies are from the valence-band top, and states are counted down to −12 eV, or −17 for Ba 5p, Hf 5d and S 3p. A shell may have gaps between its marks, so its centre is a mean and needn't be a level. Weight in a distant band can pull a mark far out, and the centre too.", "The shares of the highest filled and the lowest empty state are means over any states that are degenerate with them. Those within 0.3 eV can differ, since a flatter band nearby can outweigh that state.", "The rest of the states lies in shells that aren't named, such as most elements' outer s, or in no orbital, as between the atoms. Most metals' empty p shells aren't projected on, so their neighbours' counts and shares take in part of that weight.", "The empty d shell of Ba is projected on for the shares, and not for the counts.", "The d shell of Ba is wide enough to take in part of the neighbours' states, so its weight in the filled states can be too high.", "These states are calculated without spin–orbit coupling, which would split Ba 5p and Hf 5d.", "The remaining notes are on the crystal's structure and ground state.", "r²SCAN puts Cu's and Ag's filled d levels too high, so such a compound's gap is typically 0.6 to 1.1 eV too narrow, and can close."], "structure": {"cell": {"a": 6.151, "b": 7.516, "c": 8.329}, "sites": [["Ba", "2a", 0, 0, 0], ["Cu", "4j", 0, 0.5, 0.1496], ["Hf", "2c", 0, 0, 0.5], ["S", "8k", 0.2227, 0.1786, 0.326]], "relaxed_in": "r²SCAN", "starting_structure": "a calculated one from the Alexandria database"}, "values": {"filled_shells": {"Ba 5p": {"electrons_per_atom": 6.0, "centre_eV": -13.32, "lower_mark_eV": -14.0, "upper_mark_eV": -12.5}, "Cu 3d": {"electrons_per_atom": 9.7, "centre_eV": -2.14, "lower_mark_eV": -3.8, "upper_mark_eV": -1.3}, "Hf 5d": {"electrons_per_atom": 2.7, "centre_eV": null, "lower_mark_eV": null, "upper_mark_eV": -1.6}, "S 3p": {"electrons_per_atom": 4.9, "centre_eV": -3.38, "lower_mark_eV": -5.0, "upper_mark_eV": -1.5}}, "shares_within_0.3_eV_of_the_valence_band_top_percent": {"Cu 3d": 48, "S 3p": 36, "Hf 5d": 2, "Ba 5d": 1, "the rest": 13}, "shares_within_0.3_eV_of_the_conduction_band_bottom_percent": {"Hf 5d": 46, "Ba 5d": 18, "S 3p": 10, "Cu 3d": 2, "the rest": 24}, "shares_of_the_highest_filled_state_percent": {"Cu 3d": 47, "S 3p": 39, "Hf 5d": 1, "the rest": 13}, "shares_of_the_lowest_empty_state_percent": {"Hf 5d": 38, "Ba 5d": 32, "S 3p": 6, "the rest": 23}}, "ground_state": {"method": "r²SCAN", "program": "our DFT code", "energy_above_hull_meV_per_atom": 83, "magnetic_order": "none"}, "notes_on_the_results": {"notes": ["Part of Hf 5d lies far down, among the s bands, which pull its lower mark down to −11.1 eV, and can pull its centre too, which comes out at −4.04 eV, so neither is given as a value.", "The highest energy at which Ba 5p holds most of the states is −13.42 eV, with no empty range between that and the next filled states."]}, "run_times": {"this_property": ["Our DFT code, r²SCAN single point with density of states, 2 runs (8 atoms, 5×5×5 k-mesh, 11×11×11 k-mesh for the density of states): 25 to 26 s each on 16 vCPUs (AMD EPYC).", "Of these, the runs added for the analysis of the shells (methods run: r²SCAN) used 6.7 vCPU-minutes.", "Of these, the runs added for the analysis of the band edges (methods run: r²SCAN) used 6.9 vCPU-minutes.", "A calculation may also rest on runs that weren't added for it."]}}